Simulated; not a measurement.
{"formula": "AlGeF5", "space_group": "Immm", "property": "elastic stiffness", "method": {"name": "r²SCAN, from the stresses under small strains with the atoms relaxed, at 0 K", "program": "dft", "known_error": "In our tests of r²SCAN on semiconductors and insulators without moments, the bulk modulus was typically 6% from the measured one (167 crystals), and the shear modulus 4%, mostly too high (57)."}, "notes": ["The remaining notes are on the crystal's structure and ground state.", "The gap of a halide in r²SCAN is typically 25 to 35% too narrow, by our tests."], "caution": "Some of these results are doubtful; see the notes after them.", "structure": {"cell": {"a": 3.664, "b": 6.493, "c": 7.826}, "sites": [["Al", "2a", 0, 0, 0], ["Ge", "2c", 0.5, 0.5, 0], ["F", "2b", 0, 0.5, 0.5], ["F", "4g", 0, 0.2807, 0], ["F", "4i", 0, 0, 0.2274]], "relaxed_in": "r²SCAN", "starting_structure": "a calculated one from the Alexandria database"}, "values": {"bulk_modulus_GPa": null, "shear_modulus_GPa": null, "young_modulus_GPa": null, "poisson_ratio": null, "elastically_stable": null, "elastic_constants_GPa": null, "density_g_per_cm3": 3.47}, "ground_state": {"method": "r²SCAN", "program": "dft", "energy_above_hull_meV_per_atom": 133, "magnetic_order": "none"}, "notes_on_the_results": {"notes": ["A strain of about 1% moves atoms by up to 0.18 Å, too far for the stresses to be taken as linear in it, so there are no reliable elastic constants. The crystal is very soft along that motion, or unstable. Atoms of the site F3, counting that element's sites in the structure's order, move furthest, one of them roughly along b, under the strain ε₁ = −1%, ε₄ = −1.5% (x along a and y in the plane of a and b).", "A linear fit to the stresses all the same gives, in GPa, C₁₁ = 181, C₁₂ = 68.1, C₁₃ = 11.8, C₂₂ = 119, C₂₃ = 32.4, C₃₃ = 265, C₄₄ = 5.1, C₅₅ = 9.7, C₆₆ = 41.2 (atoms relaxed under strains of about 1%, x along a and y in the plane of a and b). Hill's mean of those gives a bulk modulus of 85.9 GPa and a shear modulus of 27.7 GPa. These numbers may be far off, and don't count as results."]}, "run_times": {"this_property": ["r²SCAN relaxation in a fixed cell for the elastic constants, 6 runs (7 atoms, 256 k-points): from 7 s (6 steps) to 13 s (4 steps) on 16 vCPUs, summing to 57 s."]}}